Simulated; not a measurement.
{"formula": "Sr8PtAgAu2", "space_group": "P2/m", "property": "orbital make-up of the electronic states", "method": {"name": "r²SCAN, with Löwdin's projections of the states", "program": "our DFT code", "known_error": "In our tests on 61 crystals, our DFT code and VASP agreed within 0.05 eV on a centre and 1 point on a share nine times in ten, but another choice of orbitals often changes a share by 10 to 60% of itself, and typically moves a centre by 0.1 eV, or by 0.3 for an early metal's d and 0.7 for a metal's p."}, "notes": ["Our DFT code projects the states on free atoms' orbitals, made orthogonal by Löwdin's method, and our own script averages over energy, so counts and shares are approximate.", "A shell's centre is the mean energy of the middle 80% of its filled states, over all its element's atoms, and its marks are the means around their 10% and 90% points. Its count includes its share of the bonds, so a formally empty shell has one too.", "Energies are from the Fermi level, and states are counted down to −12 eV. A shell may have gaps between its marks, so its centre is a mean and needn't be a level. Weight in a distant band can pull a mark far out, and the centre too.", "Densities of states are of both spins, and are converged to about 5%, except beside narrow peaks and in dips. Those at the Fermi level are averaged over about 0.1 eV, so beside a steep edge they take in its tail.", "The rest of the states lies in shells that aren't named, such as most elements' outer s, or in no orbital, as between the atoms. Most metals' empty p shells aren't projected on, so their neighbours' counts and shares take in part of that weight.", "The empty d shell of Sr is projected on for the shares, and not for the counts.", "The d shell of Sr is wide enough to take in part of the neighbours' states, so its weight at the Fermi level can be too high.", "These states are calculated without spin–orbit coupling, which would split Au 5d and Pt 5d."], "structure": {"cell": {"a": 7.256, "b": 9.106, "c": 7.492, "beta": 90.18}, "sites": [["Sr", "2m", 0.2603, 0, 0.6835], ["Sr", "2n", 0.2734, 0.5, 0.6675], ["Sr", "4o", 0.2291, 0.2366, 0.1731], ["Pt", "1a", 0, 0, 0], ["Ag", "1b", 0, 0.5, 0], ["Au", "2l", 0.5, 0.2446, 0.5]], "relaxed_in": "r²SCAN", "starting_structure": "a calculated one from the Alexandria database"}, "values": {"filled_shells": {"Pt 5d": {"electrons_per_atom": 9.6, "centre_eV": -2.97, "lower_mark_eV": -3.0, "upper_mark_eV": -2.9}, "Ag 4d": {"electrons_per_atom": 9.9, "centre_eV": -5.23, "lower_mark_eV": -5.3, "upper_mark_eV": -5.2}, "Au 5d": {"electrons_per_atom": 9.9, "centre_eV": -4.87, "lower_mark_eV": -5.0, "upper_mark_eV": -4.8}}, "states_at_the_fermi_level_per_eV_per_atom": 0.51, "mean_states_per_eV_per_atom_in_ranges_from_the_fermi_level": {"−1.5 to 0 eV": 0.57, "−0.3 to 0 eV": 0.49, "0 to 0.3 eV": 0.54, "0 to 1.5 eV": 1.02}, "shares_at_the_fermi_level_percent": {"Sr 4d": 61, "Pt 5d": 1, "Au 5d": 1, "the rest": 38}, "states_at_the_fermi_level_per_eV_per_atom_of_its_element": {"Sr 4d": 0.46, "Pt 5d": 0.047, "Ag 4d": 0.011, "Au 5d": 0.018}}, "ground_state": {"method": "r²SCAN", "program": "our DFT code", "energy_above_hull_meV_per_atom": 21, "magnetic_order": "none"}, "notes_on_the_results": {"notes": ["Within 1.5 eV of the Fermi level the density of states, per eV and atom and averaged over about 0.1 eV, is highest (1.38) at +1.30 eV. Within 1.5 eV of the Fermi level it is lowest (0.22) at −0.60 eV."]}, "run_times": {"this_property": ["Our DFT code, r²SCAN single point with density of states, 2 runs (12 atoms, 100 k-points, 648-point k-mesh for the density of states): 79 to 81 s each on 16 vCPUs (AMD EPYC).", "Of these, the runs added for the analysis of the shells (methods run: r²SCAN) used 21 vCPU-minutes.", "Of these, the runs added for the analysis of the Fermi level (methods run: r²SCAN) used 22 vCPU-minutes.", "A calculation may also rest on runs that weren't added for it."]}}